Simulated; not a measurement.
{"property": "formation energy and charge levels of a defect in a 2D semiconductor or insulator", "host": "monolayer InSe (GaSe type)", "formula": "InSe", "defect": "an adatom of W", "symbol": "W_ad", "series": ["Adatoms on monolayer InSe, with what is put in changing", "Monolayers with W as an adatom, with the host changing"], "method": "Plane-wave PAW DFT in our DFT code, on a free-standing monolayer that repeats only in its plane, with no symmetry and no vibrations. r²SCAN+rVV10 made 120 rough relaxations in a cell of 36 sites at one k-point, from different sites, remade bonds, random moves and net spins, and from the lowest neutral shapes among 120 relaxations in a learned potential. The search had no starts from the learned potential PET-MAD. In 3,051 other cases its starts gave a neutral form over 0.1 eV (4% of a typical gap) below the other first starts' in 1.0%, and such a form of another defect in 2.4%. That test covered only neutral states. r²SCAN+rVV10 relaxed the lowest few at each charge in the main cell of 144 sites at Γ, and HSE06, which has no dispersion here, relaxed the lowest few of those, and each charge's shape at the next. r²SCAN+rVV10 also tried HSE06's lowest. rev-vdW-DF2 relaxed only r²SCAN+rVV10's lowest, or failing that HSE06's. Each of these three functionals has its own lattice, which is held. Forces were brought under 0.025 eV/Å. The charges from −2 to +2 were tried. The screened hybrid is a single point on HSE06's structure. It is r²SCAN with a share of exact exchange that follows the sheet's calculated screening, from 14% at short range to 100% at long range. Spin–orbit coupling is only in the values that name it, which are single points with any moment along the normal. Each listed charge's lowest state in the main cell was tested by our DFT code's search for lower electronic states. A charged cell is corrected to a lone defect by our own form of the dielectric-slab correction (after Komsa and others, Phys. Rev. X 4, 031044), with r²SCAN+rVV10's static polarisabilities and the far atoms' potentials.", "lab_check_and_known_error": "This kind missed its lab check for levels, sites and ionisation energies, and passed it for the type of doping. The levels were measured by tunnelling in Mo and W dichalcogenides on substrates, while these sheets are free, and are themselves uncertain by 0.1 to 0.35 eV. With spin–orbit shifts added, HSE06's one-electron levels missed 21 measured depths by 0.30 eV on average (14% of the gap, against a mark of 10%), mostly by being shallower, and ordered 87% of clearly different pairs rightly. Its charge transition levels missed 12 by 0.29 eV (15%), the screened hybrid's by 0.27 (14%), and both ordered only 55% rightly. HSE06 had the measured type of doping in 24 of 26 cases, and the site, shape or spin in 10 of 14, some of them measured on thicker crystals, and two hosts' ionisation energies missed by 3% on average. Before doubtful measurements were set aside those were 25 of 29, 10 of 15 and, for three hosts, 6%. No formation energy was checked against a measurement. In r²SCAN+rVV10, and mostly in Mo and W dichalcogenides, a cell about twice as large moved formation energies and levels by 0.02 eV on average (under 1% of the mean energy or gap), though a shallow carrier's can move by 0.2. In that functional VASP repeated 49 formation energies to 0.02 eV on average (0.7% of their mean size), and 99 levels to under 0.01 eV (0.3% of the gap). In 59 cases from across this kind, a search with three times the starts found an HSE06 state that was over 0.1 eV lower (4% of a typical gap) at 10 of 195 charges, by up to 0.85 eV, though at none in a Mo or W dichalcogenide.", "definitions": "A defect counts as named while its guests stay near their sites and no other atom leaves its own by most of a bond. Other defects of the same atoms, such as swaps, weren't searched in full. Charge transition levels are thermodynamic, between the lowest shapes and spins found at each charge, and include the weakly screened energy of charging a sheet in vacuum. Of the band gaps, only the screened hybrid's and G₀W₀'s have that energy too, so a level just beyond another method's edge (a negative depth) can be inside a free sheet's gap. The screened hybrid's depths can be a few tenths of an eV too large, as its gap is mostly wider than G₀W₀'s and lacks spin–orbit coupling. A substrate or a dielectric would narrow the gap, and make donors and acceptors shallower. A carrier spreads over the cell if its mean weight on the outer half of the atoms is over 60% of that on all. A charge that is only such a carrier isn't counted, and a method that doesn't hold a charge has no value for its levels. A defect that is positive at mid-gap acts as a donor, and one that is negative as an acceptor, while a neutral one may still be a deep trap. There two charges are given where a level lies within 0.1 eV, and a neutral defect's spread carrier counts as given up. The screening length is 2π times the in-plane polarisability. One-electron levels are Kohn–Sham eigenvalues above that method's valence band, aligned by the far atoms with no charge correction. They're among the ten bands on either side of the last filled one, less those that spread over the cell. Without spin or spin–orbit coupling each holds two electrons. HSE06's solid reservoirs have r²SCAN+rVV10's cells, which are scaled to its own minimum unless they hold layers, chains or molecules. In a limit that is rich in one of the host's elements, the monolayer sets the other's, and no further compound is considered. A method in which the monolayer is unstable against its elements has no such limits. Heights count from the bent sheet, and nearest atoms are in Å from the defect's middle, with z along the normal. Moments are Hirshfeld's. A small v is a vacancy.", "notes": ["In HSE06 neutral W_ad is metastable, since a separate search found the same atom 0.36 eV lower inside the layer. No barrier between them was calculated.", "W_ad(+2) is counted, in r²SCAN+rVV10 and the runs that start from it, with another shape. There: One W lies 0.45 Å beyond the sheet's outer plane of atoms, in line with a site of In along the normal, with 3 Se at 2.41 Å and 1 In at 2.59 Å. Of the host's atoms, these have drawn apart: In–Se from 2.64 to 3.59 Å, In–Se from 2.64 to 3.60 Å and In–Se from 2.64 to 3.61 Å. The sheet bends by 0.2 Å across the cell.", "At the charge -2, HSE06 didn't hold a further electron at the defect, though a run held it with the same atoms as another defect.", "In the screened hybrid the charge +2 is stable over less than 0.15 eV, which is within the method's error."], "host_values": {"lattice_constants_Å": {"HSE06": [4.039], "r²SCAN+rVV10": [4.007], "rev-vdW-DF2": [4.049]}, "bonds_in_HSE06_Å": {"In–Se": [2.65], "In–In": [2.8]}, "band_gap_eV": {"HSE06": 2.27, "screened hybrid": 3.18, "r²SCAN+rVV10": 2.07, "rev-vdW-DF2": 1.46, "r²SCAN+rVV10 with spin–orbit coupling": 2.05, "G₀W₀ from r²SCAN, on HSE06's structure": 3.02}, "valence_band_from_the_vacuum_eV": {"HSE06": -6.43, "screened hybrid": -6.95, "r²SCAN+rVV10": -6.27, "rev-vdW-DF2": -6.16, "r²SCAN+rVV10 with spin–orbit coupling": -6.24}, "static_screening_length_in_r²SCAN+rVV10_Å": 40.1, "carriers_trapped_by_the_perfect_sheet": {"about": "In the same cells and methods, the sheet with no defect was searched for a pair of holes or of electrons that traps itself, from joined atoms and broken bonds, and in HSE06 for a single carrier, from a few distortions. A positive depth means that they are lower trapped than in the band, and a negative one that the state is metastable. No barrier to trapping was calculated, and none of this was checked against a measurement.", "states": [{"carriers": "a hole", "structure_in_HSE06": "No bond is made or broken. The largest moment is 0.09 μB, on Se.", "transition": "(+1/0)", "above_the_valence_band_eV": {"HSE06": -0.24, "screened hybrid": 0.2}}, {"carriers": "two holes", "structure_in_HSE06": "One In lies 1.09 Å outwards from a site of In, with 3 Se at 2.52 Å. One In lies 1.09 Å outwards from a site of In, with 3 Se at 2.52 Å. Those two sites are 2.80 Å apart, one above the other.", "transition": "(+2/0)", "above_the_valence_band_eV": {"HSE06": -0.41, "screened hybrid": -0.05, "r²SCAN+rVV10": -0.74}}]}, "formation_energy_eV_per_formula_unit": {"HSE06": -1.29, "r²SCAN+rVV10": -1.2, "rev-vdW-DF2": -0.89}}, "formation_energy_when_neutral_eV": {"from bcc W": {"HSE06": 4.91, "r²SCAN+rVV10": 4.89, "rev-vdW-DF2": 4.28}}, "energy_released_as_the_free_neutral_atom_joins_the_sheet_eV": {"HSE06": 2.75, "r²SCAN+rVV10": 3.46, "rev-vdW-DF2": 4.45}, "charge_with_the_Fermi_level_at_mid_gap": {"HSE06": "0", "screened hybrid": "0", "r²SCAN+rVV10": "0", "rev-vdW-DF2": "0"}, "charges_stable_within_the_gap": {"HSE06": [1, 0], "screened hybrid": [2, 1, 0, -1]}, "charge_transition_levels": [{"transition": "(+2/+1)", "caution": "Some of these results are doubtful; see the notes after them.", "from_the_vacuum_eV": {"HSE06": -6.54, "screened hybrid": -6.6, "r²SCAN+rVV10": -6.65, "rev-vdW-DF2": -6.78, "r²SCAN+rVV10 with spin–orbit coupling": -6.67}, "above_the_valence_band_eV": {"HSE06": -0.11, "screened hybrid": 0.35, "r²SCAN+rVV10": -0.38, "rev-vdW-DF2": -0.62, "r²SCAN+rVV10 with spin–orbit coupling": -0.43}, "below_the_conduction_band_eV": {"HSE06": 2.37, "screened hybrid": 2.83, "r²SCAN+rVV10": 2.45, "rev-vdW-DF2": 2.08, "r²SCAN+rVV10 with spin–orbit coupling": 2.47}, "notes_on_the_results": {"caution": ["In HSE06 and the screened hybrid the perfect sheet's own level for trapped holes is deeper than this one or within 0.2 eV of it, so in this step the defect holds them little better, if at all. At the charge +2, r²SCAN+rVV10 has another shape or spin than HSE06, and rev-vdW-DF2 starts from that. At the charge +2 the same atoms were 0.3 eV lower as another defect, in HSE06, which isn't counted."]}}, {"transition": "(+1/0)", "from_the_vacuum_eV": {"HSE06": -5.57, "screened hybrid": -5.59, "r²SCAN+rVV10": -5.66, "rev-vdW-DF2": -5.85, "r²SCAN+rVV10 with spin–orbit coupling": -5.65}, "above_the_valence_band_eV": {"HSE06": 0.86, "screened hybrid": 1.36, "r²SCAN+rVV10": 0.61, "rev-vdW-DF2": 0.31, "r²SCAN+rVV10 with spin–orbit coupling": 0.59}, "below_the_conduction_band_eV": {"HSE06": 1.41, "screened hybrid": 1.82, "r²SCAN+rVV10": 1.46, "rev-vdW-DF2": 1.15, "r²SCAN+rVV10 with spin–orbit coupling": 1.46}}, {"transition": "(0/-1)", "caution": "Some of these results are doubtful; see the notes after them.", "from_the_vacuum_eV": {"HSE06": -4.15, "screened hybrid": -4.19, "r²SCAN+rVV10": -4.24, "rev-vdW-DF2": -4.43, "r²SCAN+rVV10 with spin–orbit coupling": -4.23}, "above_the_valence_band_eV": {"HSE06": 2.29, "screened hybrid": 2.76, "r²SCAN+rVV10": 2.03, "rev-vdW-DF2": 1.73, "r²SCAN+rVV10 with spin–orbit coupling": 2.01}, "below_the_conduction_band_eV": {"HSE06": -0.02, "screened hybrid": 0.42, "r²SCAN+rVV10": 0.04, "rev-vdW-DF2": -0.26, "r²SCAN+rVV10 with spin–orbit coupling": 0.04}, "notes_on_the_results": {"caution": ["At the charge -1 the same atoms were 0.5 eV lower as another defect, in HSE06, which isn't counted."]}}], "agreement_of_the_methods": "HSE06, r²SCAN+rVV10 and rev-vdW-DF2 agree on the sign of the formation energy from the elements, and span 0.63 eV, or 13% of the largest. HSE06, screened hybrid, r²SCAN+rVV10 and rev-vdW-DF2 agree on its charge at mid-gap. From the vacuum, the 4 functionals' (+2/+1) levels span 0.24 eV, or 11% of HSE06's gap. From the vacuum, the 4 functionals' (+1/0) levels span 0.28 eV, or 12% of HSE06's gap. From the vacuum, the 4 functionals' (0/-1) levels span 0.28 eV, or 12% of HSE06's gap.", "states": [{"charge": 2, "method": "HSE06", "net_spin_μB": 2, "structure": "One W lies 0.34 Å beyond the sheet's outer plane of atoms, in a hollow, with 3 Se at 2.42 Å and 3 In at 2.74 and 3.13 (×2) Å. Of the host's atoms, these have drawn apart: In–Se from 2.65 to 3.19 Å and In–Se from 2.65 to 3.36 Å (×2).", "largest_moments_μB": ["W 1.61", "Se 0.10", "Se 0.06", "Se 0.06"], "Bader_charges_e": ["W +0.91"], "one_electron_levels_in_the_gap_eV": {"HSE06": ["0.02: up, filled, 48% on Se, 29% on W, 23% on In", "1.69: up, empty, 39% on W, 35% on Se, 26% on In", "1.74: up, empty, 42% on Se, 38% on W, 20% on In", "1.76: down, empty, 40% on W, 31% on Se, 29% on In", "1.89: down, empty, 37% on W, 33% on Se, 30% on In", "2.09 (×2): down, empty, 41% on In, 38% on Se, 21% on W", "2.25: down, empty, 43% on Se, 42% on In, 15% on W"], "r²SCAN+rVV10 with spin–orbit coupling": ["0.07: filled", "1.13 (×2): empty", "1.26: empty", "1.31: empty", "1.60 (×2): empty", "1.79: empty", "1.83: empty", "2.04 (×2): empty"]}, "charge_correction_eV": 2.73, "nearest_atoms": ["W 0.00 0.00 2.93", "Se 1.79 1.62 3.13", "Se -0.50 -2.36 3.13", "Se -2.08 1.20 2.60", "In 1.67 -0.96 0.98", "In -0.06 2.66 1.29", "In -2.33 -1.29 1.29"], "next_states_found": [{"higher_by_eV": {"HSE06": 0.02}, "net_spin_μB": 2, "structure": "One W lies 0.49 Å beyond the sheet's outer plane of atoms, in line with a site of In along the normal, with 3 Se at 2.42 Å and 1 In at 2.60 Å. Of the host's atoms, these have drawn apart: In–Se from 2.65 to 3.55 Å and In–Se from 2.65 to 3.56 Å (×2). The sheet bends by 0.2 Å across the cell."}]}, {"charge": 1, "method": "HSE06", "net_spin_μB": 1, "structure": "One W lies 0.25 Å beyond the sheet's outer plane of atoms, in a hollow, with 3 Se at 2.34 and 2.49 (×2) Å and 3 In at 2.73 (×2) and 3.15 Å. Of the host's atoms, these have drawn apart: In–Se from 2.65 to 3.42 Å (×2).", "largest_moments_μB": ["W 0.78", "In 0.06"], "Bader_charges_e": ["W +0.78"], "one_electron_levels_in_the_gap_eV": {"HSE06": ["0.01 (×2): up, filled, 52% on Se, 32% on In, 16% on W", "0.36: up, filled, 40% on Se, 38% on W, 23% on In", "1.86: up, empty, 41% on W, 33% on Se, 27% on In", "0.15: down, filled, 42% on Se, 38% on In, 20% on W", "0.18: down, filled, 38% on Se, 31% on In, 31% on W", "1.89: down, empty, 36% on W, 32% on In, 32% on Se", "2.13: down, empty, 37% on In, 32% on W, 30% on Se"], "r²SCAN+rVV10 with spin–orbit coupling": ["0.15: filled", "0.21: filled", "0.45: filled", "1.37: empty", "1.43: empty", "1.68: empty", "1.89: empty", "2.00: empty"]}, "charge_correction_eV": 0.69, "nearest_atoms": ["W 0.00 0.00 2.84", "Se 0.00 -2.22 3.58", "Se 1.93 1.57 2.89", "Se -1.93 1.57 2.89", "In 1.86 -0.88 1.04", "In -1.86 -0.88 1.04", "In 0.00 2.75 1.30"], "next_states_found": [{"higher_by_eV": {"HSE06": 0.29}, "net_spin_μB": 3, "structure": "One W lies 0.22 Å beyond the sheet's outer plane of atoms, in a hollow, with 3 Se at 2.37, 2.58 and 2.61 Å and 3 In at 2.70, 2.90 and 3.30 Å. Of the host's atoms, these have drawn apart: In–Se from 2.65 to 3.15 Å and In–Se from 2.65 to 3.60 Å."}]}, {"charge": 0, "method": "HSE06", "net_spin_μB": 0, "structure": "One W lies 0.25 Å beyond the sheet's outer plane of atoms, in a hollow, with 3 Se at 2.43 Å and 3 In at 2.74 Å. Of the host's atoms, these have drawn apart: In–Se from 2.65 to 3.14 Å (×2), In–Se from 2.65 to 3.15 Å (×2) and In–Se from 2.65 to 3.16 Å (×2).", "Bader_charges_e": ["W +0.69"], "one_electron_levels_in_the_gap_eV": {"HSE06": ["0.36: filled, 38% on Se, 37% on In, 25% on W", "0.52 (×2): filled, 40% on Se, 32% on In, 28% on W"], "r²SCAN+rVV10 with spin–orbit coupling": ["0.28 (×2): filled", "0.55 (×4): filled", "1.91 (×4): empty"]}, "nearest_atoms": ["W 0.00 0.00 2.84", "Se 2.07 1.20 3.29", "Se 0.00 -2.40 3.28", "Se -2.08 1.20 3.27", "In 1.81 -1.05 1.09", "In -0.01 2.10 1.09", "In -1.82 -1.05 1.09"], "next_states_found": [{"higher_by_eV": {"HSE06": 0.1}, "net_spin_μB": 2, "structure": "One Se lies 1.18 Å outwards and 0.44 Å sideways from a site of Se, with 1 W at 2.34 Å and 1 In at 2.70 Å. From it, that site's other neighbours are 2 In at 3.65 Å. One W lies 0.27 Å beyond the sheet's outer plane of atoms, with 3 Se at 2.34 and 2.67 (×2) Å and 3 In at 2.69 (×2) and 3.44 Å."}]}, {"charge": -1, "method": "HSE06", "net_spin_μB": 1, "structure": "One Se lies 1.16 Å outwards and 0.12 Å sideways from a site of Se, with 1 W at 2.36 Å and 1 In at 3.02 Å. From it, that site's other neighbours are 2 In at 3.23 Å. One W lies 0.40 Å beyond the sheet's outer plane of atoms, in a hollow, with 3 Se at 2.36 and 2.45 (×2) Å and 3 In at 2.75 Å. Around a taken site of Se, In–In has closed from 4.04 to 3.38 Å and In–In has closed from 4.04 to 3.53 Å (×2). Of the host's atoms, these have drawn apart: In–Se from 2.65 to 3.14 Å, In–Se from 2.65 to 3.16 Å, In–Se from 2.65 to 3.26 Å and In–Se from 2.65 to 3.27 Å.", "largest_moments_μB": ["In 0.16", "In 0.15", "Se 0.14", "In 0.07", "In 0.07", "Se 0.07", "Se 0.07"], "Bader_charges_e": ["Se -0.67", "W +0.74"], "one_electron_levels_in_the_gap_eV": {"HSE06": ["0.06: up, filled, 66% on Se, 34% on In", "0.39: up, filled, 39% on Se, 38% on In, 22% on W", "0.65: up, filled, 38% on Se, 32% on In, 30% on W", "0.72: up, filled, 38% on In, 37% on Se, 25% on W", "1.45: up, filled, 54% on In, 42% on Se", "0.06 (×2): down, filled, 66% on Se, 34% on In", "0.42: down, filled, 39% on Se, 38% on In, 22% on W", "0.66: down, filled, 38% on Se, 32% on In, 30% on W", "0.83: down, filled, 40% on Se, 36% on In, 24% on W", "2.05: down, empty, 53% on In, 40% on Se, 6% on W"], "r²SCAN+rVV10 with spin–orbit coupling": ["0.06 (×3): filled", "0.36 (×2): filled", "0.68 (×2): filled", "0.74: filled", "0.80: filled", "1.32: filled", "1.71: empty"]}, "charge_correction_eV": 0.68, "nearest_atoms": ["Se 0.00 -1.12 3.75", "W 0.00 1.12 3.02", "In 0.00 -3.16 1.53", "Se 2.10 2.34 3.37", "Se -2.09 2.34 3.36", "In 1.69 -0.08 1.21", "In -1.69 -0.08 1.21", "In 0.00 3.14 1.14", "Se -3.85 -1.17 2.50", "Se 3.85 -1.17 2.50", "Se -1.98 -4.67 2.59", "Se 1.98 -4.67 2.59"], "next_states_found": [{"higher_by_eV": {"HSE06": 0.11}, "net_spin_μB": 1, "structure": "One W lies 0.22 Å beyond the sheet's outer plane of atoms, in a hollow, with 3 Se at 2.39 and 2.57 (×2) Å and 3 In at 2.68 (×2) and 2.80 Å. Of the host's atoms, these have drawn apart: In–Se from 2.65 to 3.15 Å (×2) and In–Se from 2.65 to 3.40 Å (×2)."}]}], "lowest_neutral_shapes_of_the_search": [{"method": "r²SCAN+rVV10, roughly, in the small cell", "above_the_lowest_eV": 0.0, "net_spin_μB": 0, "structure": "One W lies 0.25 Å beyond the sheet's outer plane of atoms, in a hollow, with 3 Se at 2.39 and 2.46 (×2) Å and 3 In at 2.73 (×2) and 2.78 Å. Of the host's atoms, these have drawn apart: In–Se from 2.64 to 3.28 Å (×2)."}, {"method": "r²SCAN+rVV10, roughly, in the small cell", "above_the_lowest_eV": 0.19, "net_spin_μB": 2, "structure": "One Se lies 1.07 Å outwards and 0.46 Å sideways from a site of Se, with 1 W at 2.34 Å and 1 In at 2.71 Å. From it, that site's other neighbours are 2 In at 3.58 Å. One W lies 0.29 Å beyond the sheet's outer plane of atoms, with 3 Se at 2.34 and 2.63 (×2) Å and 3 In at 2.68 (×2) and 3.37 Å."}, {"method": "r²SCAN+rVV10, roughly, in the small cell", "above_the_lowest_eV": 0.76, "net_spin_μB": 2, "structure": "One In lies 1.14 Å inwards and 0.84 Å sideways from a site of In, with 1 W at 2.60 Å and 3 In at 2.70 and 3.41 (×2) Å. From it, that site's other neighbours are 3 Se at 3.56 (×2) and 4.34 Å. One W lies 1.33 Å outwards from a site of In, with 3 Se at 2.46 Å and 1 In at 2.60 Å."}, {"method": "r²SCAN+rVV10, roughly, in the small cell", "above_the_lowest_eV": 0.82, "net_spin_μB": 0, "structure": "One W lies 0.23 Å beyond the sheet's outer plane of atoms, in line with a site of In along the normal, with 3 Se at 2.43 and 2.46 (×2) Å and 1 In at 2.48 Å. Of the host's atoms, these have drawn apart: In–Se from 2.64 to 3.77 Å and In–Se from 2.64 to 3.78 Å (×2). The sheet bends by 0.2 Å across the cell."}], "run_times": ["r²SCAN+rVV10 single point in our DFT code (36 atoms): 12 s on 4 vCPUs (AMD EPYC).", "r²SCAN+rVV10 rough relaxations of the search, up to eight in turn, in our DFT code, 22 runs (37 atoms): 86 to 5,064 s each on 4 vCPUs (AMD EPYC 9755).", "relaxations with a learned potential, and not DFT (37 atoms): 3 s on one shared H100.", "r²SCAN+rVV10 single point in our DFT code, 6 runs (144 to 145 atoms): 79 to 458 s each on 16 vCPUs (AMD EPYC, AMD EPYC 9755, Intel Xeon 6975P-C).", "r²SCAN+rVV10 relaxation in our DFT code, 9 runs (145 atoms): 399 to 1,311 s each on 16 vCPUs (AMD EPYC 9755, Intel Xeon 6975P-C).", "HSE06 single point in our DFT code (144 atoms): 15 s on one H200.", "HSE06 relaxation in our DFT code, 18 runs (145 atoms): 17 to 84 s each on one H100.", "r²SCAN+rVV10 relaxation in our DFT code, in which at least one calculation stopped for want of memory (145 atoms): 762 s on 16 vCPUs (AMD EPYC 9755).", "r²SCAN+rVV10 relaxation in our DFT code (145 atoms): 26 s on one H100.", "HSE06 search for a lower electronic state in our DFT code, 5 runs (145 atoms): 55 to 70 s each on one H100.", "r²SCAN+rVV10 search for a lower electronic state in our DFT code, 4 runs (145 atoms): 758 to 981 s each on 16 vCPUs (AMD EPYC 9755).", "screened hybrid single point in our DFT code (144 atoms): 53 s on one H200.", "screened hybrid single point with a search for a lower electronic state in our DFT code, 4 runs (145 atoms): 95 to 224 s each on one H100.", "rev-vdW-DF2 single point in our DFT code (144 atoms): 48 s on 16 vCPUs (AMD EPYC).", "rev-vdW-DF2 relaxation with a search for a lower electronic state in our DFT code, 4 runs (145 atoms): 211 to 690 s each on 16 vCPUs (AMD EPYC 9755, Intel Xeon 6975P-C).", "r²SCAN+rVV10 spin–orbit single point in our DFT code (144 atoms): 18 s on one H200.", "r²SCAN+rVV10 spin–orbit single point with a search for a lower electronic state in our DFT code, 4 runs (145 atoms): 34 to 74 s each on one H100.", "r²SCAN+rVV10 search for a lower electronic state in our DFT code, in which at least one calculation stopped for want of memory (145 atoms): 448 s on 16 vCPUs (Intel Xeon 6975P-C).", "r²SCAN+rVV10 search for a lower electronic state in our DFT code (145 atoms): 28 s on one H100."]}